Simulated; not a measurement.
{"formula": "MgIn6Ga2", "space_group": "Immm", "property": "optical response and colour of a metal", "method": {"name": "r²SCAN", "program": "dft", "known_error": "In our tests on 21 metals, its reflectance near 633 nm missed the measured one by 4 percentage points in the median, but by 19 to 28 in copper, TiN and AuAl₂, and in an earlier test by 38 in VN."}, "notes": ["The spectrum is that of independent particles, without local fields or spin–orbit coupling. The free electrons' damping isn't calculated, but taken as 0.1 eV. The transitions between bands are smeared by 0.1 eV, and their lifetimes, which would smooth peaks and dips, are left out.", "A reflectance is a flat surface's at normal incidence, and the colour is that of its mirror reflection in daylight. They and ε are means over polarisations. The film is free-standing and has that mean ε, and the sunlight is AM1.5G. The sphere is far smaller than the wavelength, and a value for a range is a mean over photon energy.", "The lowest plasmon is taken as the first energy at which ε₁ rises through zero with an ε₂ under 2, or under 5 if that zero is sharp. The strongest peak of energy loss can lie far higher. Over 8 eV ε₁ often grazes zero, so the plasmon can be many eV wide, and another zero could have counted. Its energy hasn't been tested against measurement."], "caution": "The crystal's structure or ground state is in some doubt; see the notes after the results.", "values": {"unscreened_plasma_energy_of_free_electrons_eV": 7.38, "least_unscreened_plasma_energy_over_polarisations_eV": 6.61, "polarisation_of_plasmon_and_onset": "along b", "lowest_plasmon_eV": 11.65, "interband_onset_eV": null, "reflectance_percent": {"450 nm": 85, "550 nm": 85, "633 nm": 86, "650 nm": 87}, "permittivity_at_633_nm": {"ε1": -36, "ε2": 18}, "interband_ε2": {"0.5 eV": 192, "0.75 eV": 103, "1 eV": 65, "1.25 eV": 55, "1.5 eV": 36, "2 eV": 17, "3 eV": 6.7, "5 eV": 1.3}, "plasmonic_quality_−ε1/ε2_at_633_nm": 1.9, "colour_CIELAB": {"L*": 94, "a*": 0, "b*": 0, "C*": 0}, "sunlight_absorbed_by_an_opaque_piece_percent": 13, "daylight_through_a_10_nm_film_percent": 14, "width_of_hyperbolic_range_eV": 0.0, "absorption_of_a_small_sphere_in_water_um2_per_um3": {"400 to 700 nm": 5.3, "700 to 1350 nm": 1.3}, "mean_interband_ε2_from_800_to_2500_nm": 79}, "structure": {"cell": {"a": 3.105, "b": 10.904, "c": 12.912}, "sites": [["Mg", "2a", 0, 0, 0], ["In", "4h", 0, 0.1626, 0.5], ["In", "8l", 0, 0.3488, 0.3232], ["Ga", "4j", 0.5, 0, 0.3605]], "relaxed_in": "r²SCAN", "starting_structure": "a calculated one from the Alexandria database"}, "ground_state": {"method": "r²SCAN", "program": "dft", "energy_above_hull_meV_per_atom": 85, "magnetic_order": "none"}, "notes_on_the_results": {"notes": ["The free electrons' plasma energy is 7.38 eV (7.3 along a, 8.1 along b and 6.6 along c). The plasmon is given for light polarised along b, where the crystal conducts best. With the transitions between bands, the lowest plasmon lies at 11.65 eV, where that polarisation's ε₁ rises through zero and ε₂, with the free electrons' part, is 0.15.", "For light polarised along b, the ε₂ of the transitions between bands is already over 1 at 0.3 eV, the lowest energy that is looked at, so no onset is given. A clear window, in which it stays under 1 just above the plasmon, is looked for only where the plasmon lies under 5 eV.", "At 633 nm, depending on the polarisation, it reflects 88% along a, 88% along b and 83% along c, a contrast of 5 points.", "The absorption of a small sphere of it in water has no strong, clear peak between 0.5 and 5 eV, but rises to 89 μm² per μm³ by 5 eV. The sphere's plasmon needs ε₁ near −3.5 and a small ε₂.", "The remaining notes are on the crystal's structure and ground state.", "The crystal's relaxation moved far from the starting structure."]}, "run_times": {"this_property": ["r²SCAN single point with independent-particle optics (9 atoms, 324 k-points, 162-point k-mesh for the optics, 120 bands, k·p interpolation between the k-points): 1.7 min on 4 vCPUs (AMD EPYC)."]}}